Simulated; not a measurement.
{"formula": "BaAg2SiTeSe3", "space_group": "P1", "property": "band gap", "method": {"name": "HSE06, without phonons or spin–orbit coupling, but for the values that name the coupling", "program": "dft", "known_error": "In our tests on 80 compounds of Cu or Ag, HSE06 missed the measured gap by 0.35 eV on average, and was usually too narrow."}, "notes": ["The change that spin–orbit coupling makes to the gap is from HSE06 made self-consistent with it.", "Coordinates of k are in the reciprocal axes of the conventional cell."], "values": {"band_gap_eV": 1.14, "gap_type": "direct", "valence_top_at": "zone-boundary point k = (0.5, 0.5, −0.5)", "conduction_bottom_at": "zone-boundary point k = (0.5, 0.5, −0.5)", "least_direct_gap_eV": 1.14, "band_gap_with_spin_orbit_eV": 1.14, "least_direct_gap_with_spin_orbit_eV": 1.14}, "structure": {"cell": {"a": 6.486, "b": 6.527, "c": 6.603, "alpha": 112.45, "beta": 113.89, "gamma": 100.4}, "sites": [["Ag", "1a", 0, 0, 0], ["Ag", "1a", 0.3846, 0.3573, 0.0105], ["Ba", "1a", 0.1792, 0.6834, 0.4757], ["Si", "1a", 0.7183, 0.2119, 0.5235], ["Te", "1a", 0.3687, 0.8452, 0.1122], ["Se", "1a", 0.0603, 0.1792, 0.5204], ["Se", "1a", 0.6696, 0.544, 0.5099], ["Se", "1a", 0.7223, 0.2203, 0.874]], "relaxed_in": "r²SCAN+rVV10", "starting_structure": "a calculated one from the Open Quantum Materials Database"}, "ground_state": {"method": "r²SCAN+rVV10", "program": "dft", "energy_above_hull_meV_per_atom": 42, "band_gap_eV": 0.69, "band_gap_with_spin_orbit_eV": 0.69, "magnetic_order": "none"}, "run_times": {"this_property": ["HSE06 single point with band energies, 2 runs (8 atoms): 17 s (3×3×3 k-mesh, bands at 1 k-point) and 69 s (80 k-points, bands at 3 k-points) on 16 vCPUs (AMD EPYC).", "HSE06 single point (8 atoms, 80 k-points): 6.1 min on 16 vCPUs (AMD EPYC).", "HSE06+SOC single point with band energies (8 atoms, 3×3×3 k-mesh, bands at 1 k-point): 3.0 min on 16 vCPUs (AMD EPYC).", "Together these used 2.8 vCPU-hours."]}}